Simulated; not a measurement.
{"formula": "La2Rh3PdSi4", "space_group": "P-4m2", "property": "orbital make-up of the electronic states", "method": {"name": "r²SCAN, with Löwdin's projections of the states", "program": "our DFT code", "known_error": "In our tests on 61 crystals, our DFT code and VASP agreed within 0.05 eV on a centre and 1 point on a share nine times in ten, but another choice of orbitals often changes a share by 10 to 60% of itself, and typically moves a centre by 0.1 eV, or by 0.3 for an early metal's d and 0.7 for a metal's p."}, "notes": ["Our DFT code projects the states on free atoms' orbitals, made orthogonal by Löwdin's method, and our own script averages over energy, so counts and shares are approximate.", "A shell's centre is the mean energy of the middle 80% of its filled states, over all its element's atoms, and its marks are the means around their 10% and 90% points. Its count includes its share of the bonds, so a formally empty shell has one too.", "Energies are from the Fermi level, and states are counted down to −12 eV, or −17 for La 5d and Si 3p. A shell may have gaps between its marks, so its centre is a mean and needn't be a level. Weight in a distant band can pull a mark far out, and the centre too.", "Densities of states are of both spins, and are converged to about 5%, except beside narrow peaks and in dips. Those at the Fermi level are averaged over about 0.1 eV, so beside a steep edge they take in its tail.", "The rest of the states lies in shells that aren't named, such as most elements' outer s, or in no orbital, as between the atoms. Most metals' empty p shells aren't projected on, so their neighbours' counts and shares take in part of that weight.", "The d shell of La is wide enough to take in part of the neighbours' states, so its weight in the filled states and at the Fermi level can be too high.", "The f shell of La is empty in the free atom, so its count is mixed in from other states, and its weight in the filled states and at the Fermi level depends much on the projection."], "structure": {"cell": {"a": 4.229, "c": 9.932}, "sites": [["La", "2g", 0, 0.5, 0.2579], ["Rh", "1a", 0, 0, 0], ["Rh", "2g", 0, 0.5, 0.6237], ["Pd", "1b", 0.5, 0.5, 0], ["Si", "1c", 0.5, 0.5, 0.5], ["Si", "1d", 0, 0, 0.5], ["Si", "2g", 0, 0.5, 0.8697]], "relaxed_in": "r²SCAN", "starting_structure": "a calculated one from the Alexandria database"}, "values": {"filled_shells": {"La 5d": {"electrons_per_atom": 2.2, "centre_eV": -2.75, "lower_mark_eV": -7.8, "upper_mark_eV": -0.3}, "La 4f": {"electrons_per_atom": 0.2, "centre_eV": -2.02, "lower_mark_eV": -5.4, "upper_mark_eV": -0.2}, "Rh 4d": {"electrons_per_atom": 8.4, "centre_eV": -2.95, "lower_mark_eV": -5.0, "upper_mark_eV": -1.2}, "Pd 4d": {"electrons_per_atom": 9.2, "centre_eV": -4.02, "lower_mark_eV": -5.5, "upper_mark_eV": -2.3}, "Si 3p": {"electrons_per_atom": 2.7, "centre_eV": -3.41, "lower_mark_eV": -6.5, "upper_mark_eV": -0.5}}, "states_at_the_fermi_level_per_eV_per_atom": 0.72, "mean_states_per_eV_per_atom_in_ranges_from_the_fermi_level": {"−1.5 to 0 eV": 0.58, "−0.3 to 0 eV": 0.73, "0 to 0.3 eV": 0.59, "0 to 1.5 eV": 0.43}, "shares_at_the_fermi_level_percent": {"Si 3p": 29, "Rh 4d": 28, "La 5d": 23, "Pd 4d": 7, "La 4f": 2, "the rest": 10}, "states_at_the_fermi_level_per_eV_per_atom_of_its_element": {"La 5d": 0.84, "La 4f": 0.085, "Rh 4d": 0.67, "Pd 4d": 0.53, "Si 3p": 0.51}}, "ground_state": {"method": "r²SCAN", "program": "our DFT code", "energy_above_hull_meV_per_atom": 63, "magnetic_order": "none"}, "notes_on_the_results": {"notes": ["Within 1.5 eV of the Fermi level the density of states, per eV and atom and averaged over about 0.1 eV, is highest (0.77) at −0.10 eV. It stays above half of that from −1.43 to +0.83 eV. Within 1.5 eV of the Fermi level it is lowest (0.29) at +1.05 eV."]}, "run_times": {"this_property": ["Our DFT code, r²SCAN single point with density of states (10 atoms, 324 k-points, 1,792-point k-mesh for the density of states): 25 s on 16 vCPUs (AMD EPYC)."]}}